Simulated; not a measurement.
{"formula": "Mn2SbAs", "space_group": "P-6m2", "property": "plasma frequency and Fermi velocity", "method": {"name": "r²SCAN", "program": "The DFT code and BoltzTraP2 26.3.1", "known_error": "In our tests on 28 metals, its plasma frequencies missed the measured ones by 13% in the median and were mostly too high, most of all in the magnets Fe and FeSn, at 1.7 and 2.6 times the measured."}, "notes": ["BoltzTraP2 interpolated the bands from 504 irreducible k-points. The sums over the Fermi surface are at 300 K, without spin–orbit coupling. The plasma frequency is Drude's, unscreened. All electrons are taken to have one mean free path λ, which isn't calculated. Correlations that make electrons heavier are left out.", "These are the figures of the magnetic order that is given, and can change much with that order.", "The remaining notes are on the crystal's structure and ground state.", "r²SCAN can give a metal moments that are too large, or that the real one lacks, and can choose the wrong order.", "r²SCAN's large moments on Mn made several metals' volumes over 5% too large in our tests."], "structure": {"cell": {"a": 3.926, "c": 5.88}, "sites": [["Mn", "2g", 0, 0, 0.2648], ["Sb", "1c", "1/3", "2/3", 0], ["As", "1f", "2/3", "1/3", 0.5]], "relaxed_in": "r²SCAN", "starting_structure": "a calculated one from the Materials Project"}, "values": {"plasma_frequency_eV": 4.65, "rms_fermi_velocity_1e5_m_per_s": 6.2, "resistivity_times_mean_free_path_1e-16_ohm_m2": 15.3, "lowest_plasma_frequency_eV": 4.52, "highest_plasma_frequency_eV": 4.71, "resistivity_times_mean_free_path_along_best_axis_1e-16_ohm_m2": 15.2, "resistivity_times_mean_free_path_along_worst_axis_1e-16_ohm_m2": 15.3, "spin_polarisation_of_current_percent": 52}, "ground_state": {"method": "r²SCAN", "program": "dft", "energy_above_hull_meV_per_atom": 38, "magnetic_order": "ferromagnetic"}, "notes_on_the_results": {"notes": ["The plasma frequency is 4.71 eV in the ab plane and 4.52 along c, with a root mean square of 4.65.", "The resistivity times λ is 15.2 × 10⁻¹⁶ Ω m² in the ab plane and 15.3 along c, with a harmonic mean of 15.3.", "The mean plasma frequency is 4.05 eV for the majority spin and 2.28 eV for the minority spin, which add in squares. In these sums the two spins have 0.23 and 0.20 states per eV and atom, with root-mean-square velocities of 7.39 and 4.45 × 10⁵ m/s. With one relaxation time, the current's spin polarisation is 52%, in favour of the majority spin."]}, "run_times": {"this_property": ["r²SCAN single point with band energies (4 atoms, 3,468 k-points, bands at 95 k-points, spin-polarised): 47 s on 4 vCPUs (AMD EPYC).", "r²SCAN single point with band energies, 4 runs (4 atoms, 3,468 k-points, spin-polarised): from 18 s (bands at 504 k-points) to 25 s (bands at 320 k-points) on 16 vCPUs (AMD EPYC), summing to 89 s.", "BoltzTraP2, band interpolation and Boltzmann transport, 3 runs (4 atoms, 8 bands): from 15 s (95 irreducible k-points) to 23 s (504 irreducible k-points) on 4 vCPUs (AMD EPYC), summing to 57 s.", "Together these used 31 vCPU-minutes."]}}